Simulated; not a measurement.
{"formula": "MgCd4Te5", "space_group": "R3m", "property": "infrared spectrum", "method": {"name": "r²SCAN+rVV10, from the harmonic vibrations at Γ and the Born charges, with the response to a field in r²SCAN", "program": "dft", "known_error": "In our tests of r²SCAN on 200 measured infrared and Raman lines of 41 crystals, half of the frequencies were within 1.6% and nine in ten within 7%, soft ones worst, but no intensity was compared with a measurement."}, "notes": ["By symmetry, the optical modes are 9A1 + 9E, seen in both Raman and infrared spectra.", "Only a few kinds of bond are examined in naming a mode's motion, so it may also stretch others.", "The lines are at their harmonic, transverse frequencies. Stability away from Γ wasn't calculated. Intensities are areas, averaged over directions and for a mole of the formula as it's written. A relative one has the largest as 100. Brackets give the direction of the field that is absorbed. Only the main shares of the kinetic energy are given.", "The values leave out spin–orbit coupling.", "The remaining notes are on the crystal's structure and ground state.", "The gap in r²SCAN+rVV10 is typically 20 to 30% too narrow, by our tests.", "With spin–orbit coupling a gap in r²SCAN+rVV10 is usually too narrow, so it needn't be nearer the real one than the gap without."], "caution": "Some of these results are doubtful; see the notes after them.", "values": {"infrared_active_lines": 18, "strongest_line_cm-1": 141, "its_intensity_km_per_mol": 351, "total_intensity_km_per_mol": 1518, "highest_polar_longitudinal_frequency_cm-1": 277, "lines": [{"frequency_cm-1": 21, "symmetry": "E (⊥ c)", "relative_intensity": 0, "raman_active": true, "kinetic_energy": "Te 50%, Cd 50%"}, {"frequency_cm-1": 22, "symmetry": "E (⊥ c)", "relative_intensity": 0, "raman_active": true, "kinetic_energy": "Te 55%, Cd 43%"}, {"frequency_cm-1": 27, "symmetry": "E (⊥ c)", "relative_intensity": 0, "raman_active": true, "kinetic_energy": "Cd 53%, Te 47%"}, {"frequency_cm-1": 32, "symmetry": "E (⊥ c)", "relative_intensity": 0, "raman_active": true, "kinetic_energy": "Te 73%, Cd 16%"}, {"frequency_cm-1": 57, "symmetry": "A1 (∥ c)", "relative_intensity": 0, "raman_active": true, "kinetic_energy": "Te 52%, Cd 48%"}, {"frequency_cm-1": 63, "symmetry": "A1 (∥ c)", "relative_intensity": 0, "raman_active": true, "kinetic_energy": "Te 60%, Cd 36%"}, {"frequency_cm-1": 99, "symmetry": "A1 (∥ c)", "relative_intensity": 0, "raman_active": true, "kinetic_energy": "Cd 55%, Te 44%"}, {"frequency_cm-1": 109, "symmetry": "A1 (∥ c)", "relative_intensity": 3, "raman_active": true, "kinetic_energy": "Te 71%, Cd 26%"}, {"frequency_cm-1": 140, "symmetry": "E (⊥ c)", "relative_intensity": 77, "raman_active": true, "kinetic_energy": "Cd 51%, Te 49%", "motion": "stretches Cd–Te"}, {"frequency_cm-1": 141, "symmetry": "E (⊥ c)", "relative_intensity": 100, "raman_active": true, "kinetic_energy": "Cd 52%, Te 48%", "motion": "stretches Cd–Te"}, {"frequency_cm-1": 143, "symmetry": "E (⊥ c)", "relative_intensity": 2, "raman_active": true, "kinetic_energy": "Te 51%, Cd 49%", "motion": "stretches Cd–Te"}, {"frequency_cm-1": 143, "symmetry": "A1 (∥ c)", "relative_intensity": 76, "raman_active": true, "kinetic_energy": "Te 51%, Cd 49%", "motion": "stretches Cd–Te"}, {"frequency_cm-1": 144, "symmetry": "E (⊥ c)", "relative_intensity": 0, "raman_active": true, "kinetic_energy": "Te 53%, Cd 47%", "motion": "stretches Cd–Te"}, {"frequency_cm-1": 149, "symmetry": "A1 (∥ c)", "relative_intensity": 5, "raman_active": true, "kinetic_energy": "Te 56%, Cd 44%", "motion": "stretches Cd–Te"}, {"frequency_cm-1": 155, "symmetry": "A1 (∥ c)", "relative_intensity": 7, "raman_active": true, "kinetic_energy": "Te 50%, Cd 50%", "motion": "stretches Cd–Te"}, {"frequency_cm-1": 162, "symmetry": "A1 (∥ c)", "relative_intensity": 0, "raman_active": true, "kinetic_energy": "Cd 51%, Te 49%", "motion": "stretches Cd–Te"}, {"frequency_cm-1": 241, "symmetry": "E (⊥ c)", "relative_intensity": 100, "raman_active": true, "kinetic_energy": "Mg 84%, Te 16%", "motion": "stretches Mg–Te"}, {"frequency_cm-1": 267, "symmetry": "A1 (∥ c)", "relative_intensity": 63, "raman_active": true, "kinetic_energy": "Mg 89%", "motion": "stretches Mg–Te"}]}, "structure": {"cell": {"a": 4.601, "c": 56.287}, "sites": [["Mg", "3a", 0, 0, 0], ["Cd", "3a", 0, 0, 0.1998], ["Cd", "3a", 0, 0, 0.3991], ["Cd", "3a", 0, 0, 0.6001], ["Cd", "3a", 0, 0, 0.7995], ["Te", "3a", 0, 0, 0.1496], ["Te", "3a", 0, 0, 0.3488], ["Te", "3a", 0, 0, 0.5499], ["Te", "3a", 0, 0, 0.7493], ["Te", "3a", 0, 0, 0.9504]], "relaxed_in": "r²SCAN+rVV10", "starting_structure": "a calculated one from the Alexandria database"}, "ground_state": {"method": "r²SCAN+rVV10", "program": "dft", "energy_above_hull_meV_per_atom": 1, "magnetic_order": "none"}, "notes_on_the_results": {"notes": ["The second strongest line, at 241 cm⁻¹, is 100% as strong as the strongest, so a small error could make them change places.", "The Born charges, as means over directions and each element's atoms, are 2.02 for Mg, 2.18 for Cd and −2.15 for Te."]}, "run_times": {"this_property": ["r²SCAN+rVV10 finite-difference Γ-point phonons with their ground state (10 atoms, 100 k-points): 2.9 min on 16 vCPUs (AMD EPYC).", "r²SCAN DFPT permittivity and Born charges with their ground state (10 atoms, 100 k-points, further k-points of its own for the field's response): 88 s on 16 vCPUs (AMD EPYC).", "Together these used 70 vCPU-minutes."]}}